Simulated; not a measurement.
{"formula": "Tb6NiBr10", "space_group": "P-1", "property": "band gap under pressure", "method": {"name": "r²SCAN+rVV10, from cells of slightly less and more volume with the shape and atoms relaxed, at 0 K", "program": "our DFT code", "known_error": "In our tests of r²SCAN on nine mostly stiff crystals without moments, the gap's dE/d ln V was on average 1.0 eV from the measured one and its dE/dP 7 meV per GPa, though a soft crystal's error per GPa can be many times that; none of those tests used our PAW files with 4f in the core."}, "notes": ["With 4f held in the core, the band edges are those of the other electrons, and the real crystal may have a 4f level between them.", "The remaining notes are on the crystal's structure and ground state.", "Tb is calculated as trivalent, with its 4f electrons held in the core, so their moment and levels are left out. Its PAW file is pslibrary's, regenerated with an added f projector that was set by agreement with VASP."], "caution": "The crystal's structure or ground state is in some doubt; see the notes after the results.", "values": {"gap_slope_with_pressure_meV_per_GPa": -96.2, "gap_slope_with_log_volume_eV": 2.17, "least_direct_gap_slope_with_log_volume_eV": 2.32, "hydrostatic_bulk_modulus_GPa": 22.6}, "structure": {"cell": {"a": 7.196, "b": 8.998, "c": 8.997, "alpha": 108.64, "beta": 97.29, "gamma": 106.09}, "sites": [["Tb", "2i", 0.0248, 0.6997, 0.9051], ["Tb", "2i", 0.1212, 0.0412, 0.7513], ["Tb", "2i", 0.3643, 0.1383, 0.1795], ["Ni", "1a", 0, 0, 0], ["Br", "2i", 0.0888, 0.3703, 0.8192], ["Br", "2i", 0.2033, 0.7304, 0.6392], ["Br", "2i", 0.2676, 0.0856, 0.4646], ["Br", "2i", 0.3705, 0.4686, 0.2772], ["Br", "2i", 0.4492, 0.8168, 0.0885]], "relaxed_in": "r²SCAN+rVV10", "starting_structure": "a calculated one from the Materials Project"}, "ground_state": {"method": "r²SCAN+rVV10", "program": "our DFT code", "energy_above_hull_meV_per_atom": 0, "band_gap_eV": 0.5, "magnetic_order_without_4f_moments": "none"}, "notes_on_the_results": {"notes": ["With 2% less and more volume (steps of 0.02 in ln V), and the shape and atoms relaxed, the pressure changes by +0.49 and −0.41 GPa, which is a bulk modulus of 22.6 GPa. Each 1% of volume changes a by 0.27%, b by 0.24% and c by 0.31%, and the angles too.", "The r²SCAN+rVV10 gap changes by −43 meV when squeezed and by +44 meV when stretched, so dE/d ln V is 2.17 eV and dE/dP is −96.2 meV per GPa.", "The least direct gap changes by −46 meV when squeezed and by +46 meV when stretched, so its dE/d ln V is 2.32 eV and its dE/dP is −102.4 meV per GPa.", "The remaining notes are on the crystal's structure and ground state.", "At its size, the gap in r²SCAN+rVV10 is typically 20 to 40% too narrow, by our tests, and can be under half the real one."]}, "run_times": {"this_property": ["Our DFT code, r²SCAN+rVV10 relaxation in a fixed cell, 9 runs (17 atoms, 96 k-points): from 41 s (3 steps) to 74 s (5 steps) on 16 vCPUs (AMD EPYC), summing to 8.9 min.", "Our DFT code, r²SCAN+rVV10 single point with band energies, 3 runs (17 atoms, 48 k-points): from 23 s (bands at 62 k-points) to 24 s (bands at 65 k-points) on 16 vCPUs (AMD EPYC), summing to 70 s.", "Together these used 2.7 vCPU-hours."]}}